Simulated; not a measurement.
{"formula": "BaZnOSe", "space_group": "P3m1", "property": "band gap under pressure", "method": {"name": "r²SCAN, from cells of slightly less and more volume with the shape and atoms relaxed, at 0 K", "program": "dft", "known_error": "In our tests of r²SCAN on nine mostly stiff crystals without moments, the gap's dE/d ln V was on average 1.0 eV from the measured one and its dE/dP 7 meV per GPa, though a soft crystal's error per GPa can be many times that."}, "notes": ["The remaining notes are on the crystal's structure and ground state.", "The gap of an oxide of Zn, Cd, In or tetravalent Sn in r²SCAN is often half the real one."], "caution": "The crystal's structure or ground state is in some doubt; see the notes after the results.", "values": {"gap_slope_with_pressure_meV_per_GPa": 56.9, "gap_slope_with_log_volume_eV": -3.18, "least_direct_gap_slope_with_log_volume_eV": -3.18, "hydrostatic_bulk_modulus_GPa": 55.9}, "structure": {"cell": {"a": 4.149, "c": 6.158}, "sites": [["Ba", "1a", 0, 0, 0], ["Zn", "1b", "1/3", "2/3", 0.442], ["O", "1b", "1/3", "2/3", 0.1351], ["Se", "1c", "2/3", "1/3", 0.5842]], "relaxed_in": "r²SCAN", "starting_structure": "a calculated one from the Alexandria database"}, "ground_state": {"method": "r²SCAN", "program": "dft", "energy_above_hull_meV_per_atom": 63, "band_gap_eV": 2.43, "magnetic_order": "none"}, "notes_on_the_results": {"notes": ["With 2% less and more volume (steps of 0.02 in ln V), and the shape and atoms relaxed, the pressure changes by +1.17 and −1.06 GPa, which is a bulk modulus of 55.9 GPa. Each 1% of volume changes a by 0.26% and c by 0.48%.", "The r²SCAN gap changes by +63 meV when squeezed and by −65 meV when stretched, so dE/d ln V is −3.18 eV and dE/dP is 56.9 meV per GPa.", "The gap stays direct, so the least direct gap has nearly the same slope.", "The remaining notes are on the crystal's structure and ground state.", "Another structure of this formula, one from OQMD in space group P6_3mc, lies 25 meV per atom below the crystal."]}, "run_times": {"this_property": ["r²SCAN relaxation in a fixed cell, 5 runs (4 atoms, 450 k-points): from 14 s (1 step) to 35 s (4 steps) on 4 vCPUs (Intel Xeon), summing to 2.0 min.", "r²SCAN single point with band energies, 3 runs (4 atoms, 144 k-points, bands at 46 k-points): 12 to 17 s each on 4 vCPUs (Intel Xeon), summing to 45 s.", "Together these used 11 vCPU-minutes."]}}